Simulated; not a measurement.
{"formula": "Sr5Co2F16", "space_group": "Ccce", "property": "relaxed structure and formation energy", "method": {"name": "r²SCAN+U (U = 2.3 eV on Co)", "program": "dft", "known_error": "On oxides and halides with a U in our tests, it missed measured formation enthalpies by 0.03 eV per atom and volumes by 1% on average. Its competing phases and elements may have used any of our builds. Put on one zero, their energies agreed within 0.13 meV per atom in nine of ten, but about one magnetic run in fifty ended in another state."}, "notes": ["A learned potential took the relaxation's first steps, and DFT finished it. No distortion of lower symmetry was looked for, except any that an order of spins or orbitals brings, so the crystal may be unstable against one.", "The hull is built from a list of measured and predicted phases of these elements, in the same method. Most of those were relaxed by a learned potential and then loosely by DFT, which in a few left the potential's cell as it was.", "The energies of the metals with a U, and of O₂, F₂ and Cl₂, each have a shift that is fitted to measured formation enthalpies.", "In our tests on fluorides of Cr and Co, the method favoured the metal's higher valence by about 0.2 eV per metal atom, which bears on the energy above the hull.", "A label such as Sr1 counts that element's sites, in the structure's order.", "The formation energy is relative to fcc Sr (ferromagnetic in r²SCAN, unlike the real metal; the moments lower that metal by about 8 meV per Sr atom), Co's fitted energy and F₂'s fitted energy.", "Our list of phases has no other structure of this formula, so none was compared.", "In our tests on five chlorides and bromides, the gap in r²SCAN with a U was up to 1.5 eV too narrow. We have tested no fluoride, whose gap may be several eV too narrow.", "r²SCAN+U can choose the wrong magnetic order, or give one to a crystal that really has none."], "caution": "Some of these results are doubtful; see the notes after them.", "structure": {"origin_choice": 2, "cell": {"a": 7.517, "b": 12.644, "c": 14.317}, "sites": [["Sr", "4a", 0, 0.25, 0.25], ["Sr", "8g", 0, 0.25, 0.5341], ["Sr", "8h", 0.25, 0, 0.1167], ["Co", "8h", 0.25, 0, 0.3668], ["F", "16i", 0.0391, 0.0893, 0.869], ["F", "16i", 0.1413, 0.0813, 0.463], ["F", "16i", 0.1684, 0.0869, 0.2691], ["F", "16i", 0.1874, 0.1983, 0.1008]], "relaxed_in": "r²SCAN+U (U = 2.3 eV on Co)", "before_relaxation": {"source": "a guess, made by putting other elements into another crystal's structure, and relaxing or resizing it with learned potentials", "space_group": "Ccce", "origin_choice": 2, "cell": {"a": 7.535, "b": 12.602, "c": 14.242}, "sites": [["Sr", "4a", 0, 0.25, 0.25], ["Sr", "8g", 0, 0.25, 0.5331], ["Sr", "8h", 0.25, 0, 0.1216], ["Co", "8h", 0.25, 0, 0.3725], ["F", "16i", 0.0462, 0.0832, 0.8742], ["F", "16i", 0.1528, 0.0848, 0.4651], ["F", "16i", 0.1642, 0.0851, 0.2781], ["F", "16i", 0.1882, 0.197, 0.1029]]}}, "values": {"formation_energy_eV_per_atom": -3.522, "energy_above_hull_meV_per_atom": 2, "band_gap_eV": 2.57, "gap_is_direct": false, "least_direct_gap_eV": 2.58, "density_g_per_cm3": 4.2, "volume_Å3_per_atom": 14.79, "magnetic_order": "antiferromagnetic", "kind_of_order_is_decided_in_this_method": true, "net_moment_μB_per_formula_unit": 0.0, "dimensions_of_bonding": 3, "is_polar": false, "nearest_neighbours_Å": {"Co–F": 1.88, "Sr–F": 2.44}, "neighbours": {"Sr1, Sr2 and Sr3": "8 F at 2.44 to 2.64 Å [more F from 3.32 Å]", "Co": "6 F (2 at 1.88, 2 at 1.90 and 2 at 1.95 Å) [CoF₆ octahedron, angles 84 to 95°]", "F1, F2 and F3": "1 Co at 1.88 to 1.95 Å and 2 Sr at 2.44 to 2.59 Å", "F4": "4 Sr at 2.48 to 2.64 Å"}, "shortest_distances_of_other_pairs_Å": {"Sr–Co": 3.58, "Sr–Sr": 3.86}, "lowest_mixture_of_other_formulas": [{"formula": "SrCoF5", "space_group": "C2/c", "share_of_atoms": 0.609, "formation_energy_eV_per_atom": -3.055, "structure_is_by_analogy": true}, {"formula": "SrF2", "space_group": "Fm-3m", "share_of_atoms": 0.391, "formation_energy_eV_per_atom": -4.254, "structure_is_from": "the Materials Project"}], "energy_above_that_mixture_meV_per_atom": 2}, "notes_on_the_results": {"notes": ["The lowest orders that were compared lie within 1 meV per magnetic atom of each other, so in this method the crystal would order only below about 10 K, if at all, unless other pairs of spins couple more strongly.", "Through its 8 F, Sr1 shares edges with 6 Sr, and corners with 4 Sr and 4 Co. Through its 8 F, Sr2 shares faces with 2 Sr, edges with 3 Sr, and corners with 4 Sr and 4 Co. Through its 8 F, Sr3 shares faces with 2 Sr, edges with 2 Sr and 2 Co, and corners with 2 Sr and 2 Co. Through its 6 F, Co shares edges with 2 Sr, and corners with 8 Sr.", "The relaxed crystal is itself among the listed phases, one built by analogy with a form of Sr₅Al₂F₁₆.", "Occupations of the d shells' natural orbitals, out of 1 for each spin, with U = 2.3 eV on Co: Co, majority 1.00 × 3, 0.99 × 2 and minority 1.00, 0.28, 0.23, 0.11, 0.09.", "The electrons with a U may settle in several states, and this is the lowest that a search found in this cell.", "The band gap is indirect, from the zone-boundary point k = (0.5, 0.5, 0) to Γ. The least direct gap lies at the zone-boundary point k = (0.5, 0.5, 0). Here k is in the reciprocal axes of the conventional cell."]}, "run_times": {"relaxation_and_ground_state": ["The learned potential PET-OMat, first guess at the structure, which DFT may not use (46 atoms): 12 s on 4 vCPUs (AMD EPYC).", "r²SCAN+U single point, 17 runs (spin-polarised): from 14 s (46 atoms, 8 k-points, light settings) to 83 s (92 atoms, 24 k-points, light settings) on 16 vCPUs (AMD EPYC), summing to 15 min.", "r²SCAN+U single point (46 atoms, 18 k-points, light settings): 32 s on 4 vCPUs (AMD EPYC).", "r²SCAN+U search for the lowest filling of the orbitals, 2 runs (46 atoms, 4 k-points, spin-polarised, light settings): 47 s to 34 min each on 4 vCPUs (AMD EPYC).", "r²SCAN+U search for the lowest filling of the orbitals (46 atoms, 4 k-points, spin-polarised, light settings): 11 min on 16 vCPUs (AMD EPYC).", "r²SCAN+U relaxation, 9 runs (46 atoms): from 48 s (18 k-points, spin-polarised, 2 steps) to 2.2 min (75 k-points, spin-polarised, 2 steps) on 16 vCPUs (AMD EPYC), summing to 13 min.", "r²SCAN+U single point with band energies, 2 runs (46 atoms, 75 k-points, spin-polarised): 1.7 min (bands at 16 k-points) and 3.1 min (bands at 60 k-points) on 16 vCPUs (AMD EPYC).", "Together these used 14 vCPU-hours."]}}